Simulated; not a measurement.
{"formula": "LiYbAs", "space_group": "Pnma", "property": "electric field gradients and quadrupole couplings", "method": {"name": "r²SCAN", "program": "dft", "known_error": "In our tests on 74 crystals, 83 quadrupole couplings of various elements lay typically 10% from the measured ones, and within 25% four times in five, though small ones can be far off."}, "notes": ["The gradients are for atoms at rest. Vzz is the tensor's principal value of largest size. A coupling is the size of eQVzz/h, for the isotope's tabulated quadrupole moment Q (Stone, IAEA, INDC(NDS)-0833, 2021).", "Spin–orbit coupling is left out, which can move the gradients at and beside Yb. In our tests it moved some heavy elements' by next to nothing, and Bi's in Bi₂Se₃ by over half.", "The remaining notes are on the crystal's structure and ground state.", "A real form can lie above another if it is made at high pressure or temperature. DFT can also misrank two forms, as r²SCAN puts rutile above anatase, and hcp Co above bcc.", "r²SCAN binds trivalent Yb too weakly, by about 0.6 eV for each Yb atom beyond its usual error, and divalent YbCl₂ by 0.4, in our tests against measurement."], "caution": "Some of these results are doubtful; see the notes after them.", "values": {"sites": {"Li": {"Vzz_1e21_V_per_m2": 0.04}, "Yb": {"Vzz_1e21_V_per_m2": null}, "As": {"Vzz_1e21_V_per_m2": 4.94, "asymmetry": 0.06, "Vzz_axis": "at 55° to its shortest bond (to Li)", "isotope": "75As", "quadrupole_coupling_size_MHz": 37.2, "highest_NQR_line_MHz": 18.6}}}, "structure": {"cell": {"a": 7.106, "b": 4.242, "c": 7.906}, "sites": [["Li", "4c", 0.1469, 0.25, 0.0662], ["Yb", "4c", 0.0192, 0.25, 0.6943], ["As", "4c", 0.2651, 0.25, 0.3937]], "relaxed_in": "r²SCAN", "starting_structure": "a calculated one from the Materials Project"}, "ground_state": {"method": "r²SCAN", "program": "dft", "energy_above_hull_meV_per_atom": 9, "magnetic_order": "none"}, "notes_on_the_results": {"notes": ["In 10²¹ V/m², Vzz comes out as +8.78 (asymmetry 0.14) at Yb. That isn't given as a value, since the f shell may be partly filled, and this calculation can't be relied on for which of its orbitals are filled.", "Among the atoms of As, Vzz lies along 2 different directions.", "By Löwdin's projections, As's p orbital along the axis of Vzz holds 1.38 electrons, and the two across it 1.41 each on average. These counts move charge from anions to cations, so they compare only between sites with like neighbours, and to about 0.03 electron. In our tests an imbalance of under 0.2 electron followed the gradient poorly.", "At Li, a coarser mesh of k-points may change the gradient by up to a quarter, or by 0.04 × 10²¹ V/m² where it is small.", "At Li the asymmetry comes out as 0.33, and 7Li's coupling and highest NQR line as 0.034 and 0.017 MHz. Only Vzz is given as a value, and it shows only that the gradient is near zero, since in a metal so small a one may be mostly the k-mesh's noise.", "The remaining notes are on the crystal's structure and ground state.", "The crystal lies 9 meV per atom above another structure of this formula, one from our own calculations in space group P-62m.", "r²SCAN puts ytterbium's filled 4f states too high, which often closes a gap. In that functional the crystal's electrons nearly fill whole bands, so the real one may well be a semiconductor.", "Spin–orbit coupling takes the ground state's density of states at the Fermi level from 0.19 to 3.85 per eV per atom. So large a change may come from a sharp peak, and is then unreliable."]}, "run_times": {"this_property": ["r²SCAN single point with electric field gradients, 2 runs (12 atoms): 16 s (400 k-points) and 25 s (792 k-points) on 16 vCPUs (AMD EPYC).", "r²SCAN single point (12 atoms, 400 k-points): 19 s on 16 vCPUs (AMD EPYC).", "Together these used 16 vCPU-minutes."]}}